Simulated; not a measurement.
{"formula": "La3ScIn4", "space_group": "P4/mmm", "property": "magnetic ground state among collinear orders", "method": {"name": "r²SCAN", "program": "dft", "known_error": "On metals with no moment on V to Ni or in an f shell in our tests, it told rightly whether a magnet has a net moment or is an antiferromagnet in 4 of 7, gave moments to 7 of 18 that have no magnetic order, and made weak magnets' moments several times too large. Its competing phases and elements may have used any of our builds. Put on one zero, their energies agreed within 0.13 meV per atom in nine of ten, but about one magnetic run in fifty ended in another state."}, "structure": {"cell": {"a": 3.774, "c": 16.081}, "sites": [["La", "1a", 0, 0, 0], ["La", "2g", 0, 0, 0.2654], ["Sc", "1b", 0, 0, 0.5], ["In", "2h", 0.5, 0.5, 0.1334], ["In", "2h", 0.5, 0.5, 0.4009]], "relaxed_in": "r²SCAN", "starting_structure": "a calculated one from the Alexandria database"}, "values": {"magnetic_order": "none", "kind_of_order_is_decided_in_this_method": true, "net_moment_μB_per_formula_unit": 0.0}, "ground_state": {"method": "r²SCAN", "program": "dft", "energy_above_hull_meV_per_atom": 29}, "notes_on_the_results": {"notes": ["No lower state came from starting with parallel or opposed spins."]}}